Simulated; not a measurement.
{"formula": "Hf6InN", "space_group": "R-3", "property": "surface energy and work function", "of": {"face": "(1 0 -1 1)", "terminations": ["Hf, with Hf at 0.55 Å and Hf at 1.31 Å beneath it as cut", "In, with Hf at 0.86 Å beneath it as cut"]}, "method": {"name": "r²SCAN on a slab", "program": "dft", "known_error": "In our r²SCAN tests, work functions were 0.2 eV too low on average and up to 0.7 (37 faces of 16 crystals), and five elements' mean surface energies within 21% of measurement; compounds' are untested."}, "notes": ["The surface stress is rough: in our test on one face of a metal, it went from 0.8 to 1.9 N/m with the mesh and the thickness.", "The cut breaks 23.5 Hf–Hf (3.04 to 3.56 Å) and 20.1 Hf–In (3.10 to 3.19 Å) bonds per nm², for the two new faces together.", "The slab's two sides differ, so its energy and stress are their means, and any pair of numbers is in the order of the terminations.", "The slab is bare and stoichiometric. A learned potential (PET-OMat) chose its cut and starting positions, from which r²SCAN relaxed it, with its middle held. A reconstruction may have been missed, and no other thickness was tried.", "The values leave out spin–orbit coupling."], "structure": {"cell": {"a": 8.468, "c": 7.592}, "sites": [["Hf", "18f", 0.0723, 0.2483, 0.6601], ["In", "3a", 0, 0, 0], ["N", "3b", 0, 0, 0.5]], "relaxed_in": "r²SCAN", "starting_structure": "a calculated one from the Alexandria database", "slab": {"atoms": 24, "thickness_A": 15.8, "surface_cell": {"a": 5.51, "b": 5.51, "gamma": 100.5}}}, "values": {"mean_surface_energy_J_per_m2": 1.96, "work_function_eV": [3.35, 4.21], "mean_tensile_surface_stress_averaged_over_directions_N_per_m": 1.5, "outer_atoms_move_out_from_slab_middle_A": [{"Hf": -0.07}, {"In": -0.18}]}, "ground_state": {"method": "r²SCAN", "program": "dft", "energy_above_hull_meV_per_atom": 67, "magnetic_order": "none"}, "notes_on_the_results": {"notes": ["Another cut of this face gives 1.95 J/m²."]}, "run_times": {"this_property": ["The learned potential PET-OMat, first guess at the structure, which DFT may not use (8 atoms): 10 s on 4 vCPUs (AMD EPYC).", "The learned potential PET-OMat, screening and relaxations of candidate slabs, 4 runs (at most 112 atoms): from 27 s (1 face) to 4.1 min (14 faces) on 16 vCPUs, summing to 5.5 min.", "r²SCAN relaxation in a fixed cell, 4 runs (cell with vacuum): from 2.5 min (24 atoms, 42 k-points, 6 steps) to 4.6 min (48 atoms, 28 k-points, 7 steps) on 16 vCPUs (Intel Xeon), summing to 14 min.", "r²SCAN single point, 7 runs: from 28 s (8 atoms, 1,300 k-points) to 4.5 min (24 atoms, 100 k-points, cell with vacuum) on 16 vCPUs, summing to 15 min.", "r²SCAN single point (8 atoms, 1,392 k-points): 2.5 min on 4 vCPUs (Intel Xeon 6975P-C).", "Together these used 9.2 vCPU-hours.", "These runs were for 4 cuts of its faces together."]}}